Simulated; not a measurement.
{"formula": "SnV2O6", "space_group": "P-31m", "property": "a calculation that gave no result", "of": {"calculation": "the electrons' response", "settings": {"functional": "hse06"}}, "method": {"name": "the electrons' response in HSE06, for the crystal as relaxed in r²SCAN", "program": "dft"}, "notes": ["The remaining notes are on the crystal's structure and ground state.", "Without a U, r²SCAN can turn an insulating oxide or halide with moments into a metal.", "r²SCAN can give a metal moments that are too large, or that the real one lacks, and can choose the wrong order."], "caution": "The crystal's structure or ground state is in some doubt; see the notes after the results.", "structure": {"cell": {"a": 4.873, "c": 4.545}, "sites": [["Sn", "1a", 0, 0, 0], ["V", "2d", "1/3", "2/3", 0.5], ["O", "6k", 0.3454, 0, 0.2658]], "relaxed_in": "r²SCAN", "starting_structure": "a calculated one, made by putting other elements into a structure from the Materials Project or the Crystallography Open Database and relaxing it with the learned potential PET-OMat"}, "ground_state": {"method": "r²SCAN", "program": "dft", "energy_above_hull_meV_per_atom": 52, "magnetic_order": "ferromagnetic"}, "notes_on_the_results": {"notes": ["The electrons, or their response, did not reach self-consistency.", "The remaining notes are on the crystal's structure and ground state.", "A distortion to a lower symmetry strains the crystal by up to 1.2% and shifts atoms by up to 0.06 Å, which is averaged out in the structure that is given."]}, "run_times": {"this_calculation": ["HSE06 single point (9 atoms, 90 k-points, spin-polarised): 23 s on 16 vCPUs (AMD EPYC).", "HSE06 DFPT permittivity and Born charges with their ground state, stopped by an error, 2 runs (9 atoms, 90 k-points, spin-polarised): 4.6 to 6.0 min each on 16 vCPUs (AMD EPYC).", "Together these used 2.9 vCPU-hours."]}}